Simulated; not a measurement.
{"formula": "Y3BiRu4O14", "space_group": "R-3m", "property": "altermagnetism and spin splitting", "method": {"name": "r²SCAN", "program": "dft", "known_error": "Its classing of a given order agreed with a second analysis for all 137 antiferromagnets in our tests, so it is as sure as the calculated order and structure."}, "notes": ["These values belong to the calculated collinear order, which may well not be the real one, and another order would have others.", "The values leave out spin–orbit coupling.", "The remaining notes are on the crystal's structure and ground state.", "The magnetic orders were compared without spin–orbit coupling, which is strong on Ru, and can change which is lowest.", "r²SCAN can choose the wrong magnetic order, or give one to a crystal that really has none."], "caution": "The crystal's structure or ground state is in some doubt; see the notes after the results.", "values": {"is_altermagnet": false, "largest_spin_moment_within_a_sphere_μB": 1.18}, "structure": {"cell": {"a": 7.222, "c": 17.611}, "sites": [["Y", "9d", 0.5, 0, 0.5], ["Bi", "3a", 0, 0, 0], ["Ru", "3b", 0, 0, 0.5], ["Ru", "9e", 0.5, 0, 0], ["O", "6c", 0, 0, 0.129], ["O", "18h", 0.1377, 0.8623, 0.6956], ["O", "18h", 0.1402, 0.8598, 0.4453]], "relaxed_in": "r²SCAN", "starting_structure": "a calculated one from the Materials Project"}, "ground_state": {"method": "r²SCAN", "program": "dft", "energy_above_hull_meV_per_atom": 4, "magnetic_order": "antiferromagnetic"}, "notes_on_the_results": {"notes": ["In the calculated order, spins are opposed in 2/3 of the Ru1–Ru2 pairs at 3.60 Å and in 2/3 of the Ru2–Ru2 pairs at 3.61 Å. An element's sites are numbered as they come in the structure. The real crystal's pattern can be another.", "It isn't an altermagnet, since a translation takes one spin's atoms to the other's, which makes the two spins' bands the same at every k-point. None of the orders that were searched is one.", "The remaining notes are on the crystal's structure and ground state.", "One compound that might be among its lowest competing phases, Bi₁₅Ru₁₆O₅₅ (from the Materials Project, space group Cm, with 172 atoms in its primitive cell), went uncalculated, so the energy above the hull may be too low.", "In its magnetic order, a distortion shifts atoms by up to 0.06 Å, which is averaged out in the structure that is given.", "The ground state's band edges weren't searched for again with spin–orbit coupling, so its gap with that may be too wide.", "Without a U, the gap in r²SCAN of a compound with moments on an open d shell can be several times too narrow."]}}